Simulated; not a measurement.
{"formula": "AgZnF4", "space_group": "P2_1/c", "property": "band gap", "method": {"name": "HSE06, without phonons or spin–orbit coupling", "program": "dft", "known_error": "We have no test on such magnets, and in our tests on 44 magnetic insulators of 3d metals HSE06 missed the measured gap by 0.7 eV on average."}, "notes": ["Whether the gap is direct is judged in the zone of the magnetic cell, which is twice as large as the crystal's primitive cell and folds its bands.", "The remaining notes are on the crystal's structure and ground state.", "r²SCAN can choose the wrong magnetic order, or give one to a crystal that really has none."], "caution": "The crystal's structure or ground state is in some doubt; see the notes after the results.", "structure": {"cell": {"a": 5.667, "b": 4.917, "c": 5.791, "beta": 106.8}, "sites": [["Ag", "2a", 0, 0, 0], ["Zn", "2d", 0.5, 0, 0.5], ["F", "4e", 0.1707, 0.1686, 0.4062], ["F", "4e", 0.3639, 0.6986, 0.6757]], "relaxed_in": "r²SCAN", "starting_structure": "a calculated one, made by putting other elements into a structure from the Materials Project or the Crystallography Open Database and relaxing it with the learned potential PET-OMat"}, "values": {"band_gap_eV": 2.71, "gap_type": "indirect", "least_direct_gap_eV": 2.78, "sizes_of_the_largest_moments_within_atomic_spheres_μB": {"Ag": 0.62}}, "ground_state": {"method": "r²SCAN", "program": "dft", "energy_above_hull_meV_per_atom": 29, "band_gap_eV": 0.95, "magnetic_order": "antiferromagnetic"}, "notes_on_the_results": {"notes": ["The remaining notes are on the crystal's structure and ground state.", "Started from a learned potential's guess instead, DFT relaxes the crystal into another form, with space group P2_1/c and 12.16 Å³ per atom, which is 3 meV per atom lower."]}, "run_times": {"this_property": ["HSE06 single point with band energies (24 atoms, 45 k-points, bands at 13 k-points, spin-polarised): 3.3 min on 16 vCPUs (AMD EPYC)."]}}